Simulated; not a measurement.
{"formula": "LiBaB9O15", "space_group": "R3c", "property": "elastic stiffness", "method": {"name": "r²SCAN, from the stresses under small strains with the atoms relaxed, at 0 K", "program": "dft", "known_error": "In our tests of r²SCAN on semiconductors and insulators without moments, the bulk modulus was typically 6% from the measured one (167 crystals), and the shear modulus 4%, mostly too high (57)."}, "notes": ["The remaining notes are on the crystal's structure and ground state.", "The gap in r²SCAN is typically 20 to 30% too narrow, by our tests."], "caution": "Some of these results are doubtful; see the notes after them.", "structure": {"cell": {"a": 11.001, "c": 17.074}, "sites": [["Li", "6a", 0, 0, -0.0001], ["Ba", "6a", 0, 0, 0.2389], ["B", "18b", -0.0014, 0.43, 0.4831], ["B", "18b", 0.0656, 0.2684, 0.4222], ["B", "18b", 0.1296, 0.3984, 0.2111], ["O", "18b", 0.0168, 0.2682, 0.2053], ["O", "18b", 0.079, 0.3972, 0.4273], ["O", "18b", 0.1048, 0.5513, 0.0267], ["O", "18b", 0.1603, 0.4958, 0.1506], ["O", "18b", 0.2184, 0.4405, 0.2729]], "relaxed_in": "r²SCAN", "starting_structure": "a measured one from the Crystallography Open Database"}, "values": {"bulk_modulus_GPa": null, "shear_modulus_GPa": null, "young_modulus_GPa": null, "poisson_ratio": null, "elastically_stable": null, "elastic_constants_GPa": null, "density_g_per_cm3": 2.68}, "ground_state": {"method": "r²SCAN", "program": "dft", "energy_above_hull_meV_per_atom": 0, "magnetic_order": "none"}, "notes_on_the_results": {"notes": ["A strain of about 1% moves atoms by up to 0.21 Å, too far for the stresses to be taken as linear in it, so there are no reliable elastic constants. The crystal is very soft along that motion, or unstable. Atoms of the site Li move furthest, one of them roughly along c, under the strain ε₁ = +0.2%, ε₂ = +0.8%, ε₆ = +0.9% (x along a and y in the plane of a and b).", "A linear fit to the stresses all the same gives, in GPa, C₁₁ = 65.7, C₁₂ = 23.4, C₁₃ = 35.7, C₃₃ = 98.3, C₄₄ = 27.7, C₁₄ = 13.8 (atoms relaxed under strains of about 1%, x along a and y in the plane of a and b). Hill's mean of those gives a bulk modulus of 45.0 GPa and a shear modulus of 20.7 GPa. These numbers may be far off, and don't count as results."]}, "run_times": {"this_property": ["r²SCAN relaxation in a fixed cell for the elastic constants, 4 runs (52 atoms, 50 k-points): from 71 s (7 steps) to 1.9 min (9 steps) on 16 vCPUs (AMD EPYC), summing to 5.8 min."]}}